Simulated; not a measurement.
{"formula": "NbFeCoAl", "space_group": "F-43m", "property": "plasma frequency and Fermi velocity", "method": {"name": "r²SCAN", "program": "The DFT code and BoltzTraP2 26.3.1", "known_error": "In our tests on 28 metals, its plasma frequencies missed the measured ones by 13% in the median and were mostly too high, most of all in the magnets Fe and FeSn, at 1.7 and 2.6 times the measured."}, "notes": ["BoltzTraP2 interpolated the bands from 189 irreducible k-points. The sums over the Fermi surface are at 300 K, without spin–orbit coupling, averaged over magnetic domains. The plasma frequency is Drude's, unscreened. All electrons are taken to have one mean free path λ, which isn't calculated. Correlations that make electrons heavier are left out.", "These are the figures of the magnetic order that is given, and can change much with that order.", "The remaining notes are on the crystal's structure and ground state.", "r²SCAN puts the magnetic metals Cr, Fe and Co too low in energy beside many of their compounds, so one that has been made can seem unstable, most of all where that element is among its competing phases.", "r²SCAN can give a metal moments that are too large, or that the real one lacks, and can choose the wrong order."], "caution": "The crystal's structure or ground state is in some doubt; see the notes after the results.", "structure": {"cell": {"a": 5.952}, "sites": [["Nb", "4a", 0, 0, 0], ["Fe", "4c", 0.25, 0.25, 0.25], ["Co", "4d", 0.75, 0.75, 0.75], ["Al", "4b", 0.5, 0.5, 0.5]], "relaxed_in": "r²SCAN", "starting_structure": "a calculated one from the Open Quantum Materials Database"}, "values": {"plasma_frequency_eV": 3.62, "rms_fermi_velocity_1e5_m_per_s": 4.79, "resistivity_times_mean_free_path_1e-16_ohm_m2": 18.5}, "ground_state": {"method": "r²SCAN", "program": "dft", "energy_above_hull_meV_per_atom": 14, "magnetic_order": "antiferromagnetic"}, "notes_on_the_results": {"notes": ["On their own k-mesh, these sums have 0.29 states per eV and atom at the Fermi level.", "The remaining notes are on the crystal's structure and ground state.", "In its magnetic order, a distortion strains the crystal by up to 2.2%, which is averaged out in the structure that is given."]}, "run_times": {"this_property": ["r²SCAN single point with band energies, 3 runs (8 atoms, 768 k-points, spin-polarised): from 18 s (bands at 84 k-points) to 27 s (bands at 320 k-points) on 16 vCPUs, summing to 70 s.", "BoltzTraP2, band interpolation and Boltzmann transport, 2 runs (8 atoms, 10 bands): 4 s (84 irreducible k-points) and 5 s (189 irreducible k-points) on 4 vCPUs (AMD EPYC).", "Together these used 19 vCPU-minutes."]}}